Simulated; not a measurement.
{"formula": "HoRh3Si2", "space_group": "P6/mmm", "property": "orbital make-up of the electronic states", "method": {"name": "r²SCAN, with Löwdin's projections of the states", "program": "our DFT code", "known_error": "In our tests on 61 crystals, our DFT code and VASP agreed within 0.05 eV on a centre and 1 point on a share nine times in ten, but another choice of orbitals often changes a share by 10 to 60% of itself, and typically moves a centre by 0.1 eV, or by 0.3 for an early metal's d and 0.7 for a metal's p."}, "notes": ["Our DFT code projects the states on free atoms' orbitals, made orthogonal by Löwdin's method, and our own script averages over energy, so counts and shares are approximate.", "A shell's centre is the mean energy of the middle 80% of its filled states, over all its element's atoms, and its marks are the means around their 10% and 90% points. Its count includes its share of the bonds, so a formally empty shell has one too.", "Energies are from the Fermi level, and states are counted down to −12 eV, or −17 for Ho 5d and Si 3p. A shell may have gaps between its marks, so its centre is a mean and needn't be a level. Weight in a distant band can pull a mark far out, and the centre too.", "Densities of states are of both spins, and are converged to about 5%, except beside narrow peaks and in dips. Those at the Fermi level are averaged over about 0.1 eV, so beside a steep edge they take in its tail.", "The rest of the states lies in shells that aren't named, such as most elements' outer s, or in no orbital, as between the atoms. Most metals' empty p shells aren't projected on, so their neighbours' counts and shares take in part of that weight.", "The d shell of Ho is wide enough to take in part of the neighbours' states, so its weight in the filled states and at the Fermi level can be too high.", "The remaining notes are on the crystal's structure and ground state.", "A real form can lie above another if it is made at high pressure or temperature. DFT can also misrank two forms, as r²SCAN puts rutile above anatase, and hcp Co above bcc.", "Ho is calculated as trivalent, with its 4f electrons held in the core, so their moment and levels are left out. Its PAW file is pslibrary's, regenerated with an added f projector that was set by agreement with VASP."], "values": {"filled_shells": {"Ho 5d": {"electrons_per_atom": 2.0, "centre_eV": -2.91, "lower_mark_eV": -7.4, "upper_mark_eV": -0.6}, "Rh 4d": {"electrons_per_atom": 8.4, "centre_eV": -3.24, "lower_mark_eV": -5.8, "upper_mark_eV": -1.3}, "Si 3p": {"electrons_per_atom": 2.7, "centre_eV": -4.42, "lower_mark_eV": -6.8, "upper_mark_eV": -1.2}}, "states_at_the_fermi_level_per_eV_per_atom": 0.24, "mean_states_per_eV_per_atom_in_ranges_from_the_fermi_level": {"−1.5 to 0 eV": 0.51, "−0.3 to 0 eV": 0.27, "0 to 0.3 eV": 0.25, "0 to 1.5 eV": 0.51}, "shares_at_the_fermi_level_percent": {"Rh 4d": 41, "Si 3p": 27, "Ho 5d": 18, "the rest": 14}, "states_at_the_fermi_level_per_eV_per_atom_of_its_element": {"Ho 5d": 0.26, "Rh 4d": 0.2, "Si 3p": 0.2}}, "structure": {"cell": {"a": 5.476, "c": 3.638}, "sites": [["Ho", "1a", 0, 0, 0], ["Rh", "3g", 0.5, 0, 0.5], ["Si", "2c", "1/3", "2/3", 0]], "relaxed_in": "r²SCAN", "starting_structure": "a calculated one from the Materials Project"}, "ground_state": {"method": "r²SCAN", "program": "our DFT code", "energy_above_hull_meV_per_atom": 54, "magnetic_order_without_4f_moments": "none"}, "notes_on_the_results": {"notes": ["Within 1.5 eV of the Fermi level the density of states, per eV and atom and averaged over about 0.1 eV, is highest (1.08) at the lower end of that range. Within 1.5 eV of the Fermi level it is lowest (0.23) at +0.05 eV.", "The remaining notes are on the crystal's structure and ground state.", "The crystal lies 54 meV per atom above another structure of this formula, one built by analogy with a form of ErRh₃Si₂, in space group Imma."]}, "run_times": {"this_property": ["Our DFT code, r²SCAN single point with density of states (6 atoms, 640 k-points, 3,528-point k-mesh for the density of states): 22 s on 4 vCPUs (AMD EPYC)."]}}